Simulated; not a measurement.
{"step": "SiHF2* → SiF2* + H*", "face": "NbSi₂(10-12)", "about": "Part of a network of reactions for the thermal atomic layer deposition of NbSi2 on itself. The slab was cut from the crystal at rev-vdW-DF2's lattice (a = 4.810, c = 6.607 Å), and is 7.6 Å thick, with its lowest 52% of atoms held and Si outermost. In rev-vdW-DF2 it had the lowest surface energy, by only 1 to 3%, of 24 endings of 6 low-index faces that aren't polar, each in its smallest cell, at chemical potentials midway between those of the film's equilibria with its two neighbouring solids. In rev-vdW-DF2's tests of this slab with Cl, CO and an adatom, a finer k-mesh than the energies' moved an energy of adsorption by up to 0.006 eV (0.5%), a wider cell (where the site was the same) by 0.01 eV (1.0%), and more held layers by 0.03 eV (2.5%), where the percentages are of those energies' mean size.", "method": "Plane-wave PAW DFT in our DFT code. rev-vdW-DF2 made the structures and vibrations, from starts that learned potentials proposed, and r²SCAN+rVV10, optB88-vdW and RPBE are single points on those structures. optB88-vdW is close kin to rev-vdW-DF2, so their agreement shows little, and RPBE has no dispersion, so it binds large fragments too weakly. A star marks what is adsorbed. Each fragment is alone in its cell on a clean face, where a film that grows is crowded and rough. Energies are electronic, with no zero-point energy unless they say so. The slab is Nb27Si60, with its lowest 45 atoms held, in a cell of 1.53 nm² by 22.5 Å, with a dipole correction. Its k-mesh is 2×2 shifted for structures and 3×3 shifted for energies, which are extrapolated from a Gaussian smearing of 0.2 eV. Each energy had a search for lower electronic states. rev-vdW-DF2's also tested for a magnet, and the other methods have spin only where it found one. Wavenumbers are with the slab held still, so by the reduced mass the stretch of a bond to one of its atoms is too low, by up to about half where that atom is much the lighter. Reactants and products are each at their lowest found, and apart, from runs that aren't among those timed here. Atoms count as bonded within 1.22 times the sum of their covalent radii plus 0.1 Å, and hollows of different stacking aren't told apart.", "search": "The learned potential PET-MAD began 18 scans and 40 guesses with the bonds half made, and refined the lowest, which it also tried at 24 other places. Another learned potential climbed from 32 copies of the lowest tops. DFT tried 4 of the lowest paths, and a lower one may exist. Moves between sites and conformers are taken to be faster than the step. One calculator jumped between all these structures, which is the likely cause of any warning on its trajectory's energy.", "known_errors": ["Against 15 barriers of small molecules on Ru, Rh, Ir and NiAl, derived from measurements (three are those of functionals that match molecular beams, one of them RPBE), the mean absolute error was 0.41 eV (46% of the mean size) in rev-vdW-DF2, 0.50 (55%) in r²SCAN+rVV10, 0.35 (39%) in optB88-vdW and 0.16 (18%) in RPBE. On average rev-vdW-DF2 put the 7 from the gas 0.56 eV (77%) too low, the 5 splittings on the surface 0.29 eV (31%) too low and the 3 recombinations 0.28 eV (22%) too high. In rev-vdW-DF2, 29 differences between them of over 0.2 eV (0.87 on average) were 58% off, and 86% had the right sign. So rev-vdW-DF2 missed our pass mark (0.2 eV and 25%, with differences under 50% off and 85% right in sign). RPBE met it. Trends between faces are barely tested. No measured case had a halogen, a precursor or a large ligand, or was on Mo or a silicide.", "A random 162 steps were searched again on PET-MAD alone, about three times as hard and from another seed. In rev-vdW-DF2 its top was over 0.1 eV lower (about 14% of a typical barrier) in 24, and that much higher in 11. Only 10 of the lower ones were converged saddles that lead to the products, and those were at most 0.5 eV lower.", "As a test of the program alone, VASP made r²SCAN+rVV10 single points on the same structures for 1099 steps of smaller fragments without spin. Its barriers differed from our DFT code's by a mean 0.004 eV (0.6% of their mean size), and by at most 0.03."], "outcome": "The top is a saddle that was converged on DFT's forces, with a negative curvature along its mode. DFT relaxations from its two sides gave the structures before and after it. Those could stop at 0.05 eV/Å, so either may be a shelf and no true minimum.", "top_above_the_reactants_eV": {"rev-vdW-DF2": 0.31, "r²SCAN+rVV10": 0.25, "optB88-vdW": 0.29, "RPBE": 0.25, "range": "0.06 eV, 22% of their mean size (0.06 eV without RPBE)"}, "reaction_energy_eV": {"rev-vdW-DF2": -0.17, "r²SCAN+rVV10": -0.22, "optB88-vdW": -0.2, "RPBE": -0.24, "range": "0.07 eV, 34% of their mean size (0.05 eV without RPBE)", "signs": "agree"}, "rates": {"about": "By transition-state theory, at kT/h over the highest in free energy of the top and the two sides, with no tunnelling, diffusion or count of equivalent paths. Where two fragments meet, a constant is per site, and is to be multiplied by both coverages. The adsorbate's atoms vibrate harmonically on a rigid slab, with imaginary modes and those under 50 cm⁻¹ raised to that, which understates the entropy of what is loosely bound.", "°C": [200, 300, 400], "forward": {"rev-vdW-DF2_zero_point_change_to_the_top_eV": -0.08, "rev-vdW-DF2_prefactor_over_the_top_at_300_°C_per_s": "9.4e+12", "log10_rate_constant_per_s": {"rev-vdW-DF2": [10.5, 11.0, 11.3], "r²SCAN+rVV10": [11.1, 11.5, 11.8], "optB88-vdW": [10.6, 11.1, 11.4], "RPBE": [11.2, 11.5, 11.8], "range": [0.7, 0.5, 0.5], "range_without_RPBE": [0.6, 0.5, 0.5]}}, "backward": {"rev-vdW-DF2_zero_point_change_to_the_top_eV": -0.05, "rev-vdW-DF2_prefactor_over_the_top_at_300_°C_per_s": "2.8e+12", "log10_rate_constant_per_s": {"rev-vdW-DF2": [7.9, 8.7, 9.3], "r²SCAN+rVV10": [8.0, 8.8, 9.4], "optB88-vdW": [7.7, 8.6, 9.2], "RPBE": [7.7, 8.6, 9.2], "range": [0.3, 0.2, 0.2], "range_without_RPBE": [0.3, 0.2, 0.2]}}}, "in_rev-vdW-DF2": {"apart": {"SiHF2*": "Si to 2 Nb and 1 Si; H to 1 Nb", "SiF2*": "Si to 1 Nb and 1 Si", "H*": "H to 1 Nb and 1 Si"}, "along_the_path": {"before": {"eV_against_the_top_on_the_structures_mesh": -0.08, "parting_Si2–H3_Å": 1.62, "bonded": "Si to 1 Nb and 1 Si; H to 1 Nb"}, "top": {"eV_against_the_top_on_the_structures_mesh": 0.0, "parting_Si2–H3_Å": 2.02, "bonded": "Si to 1 Nb and 1 Si; H to 1 Nb and 1 Si"}, "after": {"eV_against_the_top_on_the_structures_mesh": -0.02, "parting_Si2–H3_Å": 2.37, "bonded": "Si to 1 Nb and 1 Si; H to 1 Nb and 1 Si"}}, "at_the_top": {"bonds_to_the_slab_Å": {"Si2–Si(s)": [2.35], "Si2–Nb(s)": [2.62], "H3–Si(s)": [1.86], "H3–Nb(s)": [1.92]}, "own_bonds_Å": {"F1–Si2": 1.61, "Si2–F4": 1.61}, "bader_charge_e": -0.51, "bader_charges_e": {"F1": -0.86, "Si2": 1.61, "H3": -0.4, "F4": -0.86}, "work_function_eV": {"clean": 4.98, "with_it": 5.16}, "d_band_centre_of_the_bonded_atoms_when_clean_eV": 0.61, "largest_move_of_a_slab_atom_Å": 0.19, "wavenumbers_cm-1": "229i 49 104 127 180 221 265 360 530 806 843 1392", "structure_Å": "F1 0.00 0.00 2.39; Si2 -0.63 0.93 1.24; H3 0.48 2.42 0.44; F4 -1.30 2.11 2.11; Nb(s) 0.42 1.31 -1.13; Si(s) -2.18 0.13 -0.34; Si(s) 1.28 3.81 -0.51"}}, "run_times": ["a search for a fragment's poses with the learned potential PET-MAD (91 atoms): 232 s on 16 vCPUs (AMD EPYC).", "a search for a step's saddles with the learned potential PET-MAD (91 atoms): 753 s on 16 vCPUs (AMD EPYC).", "rev-vdW-DF2 search for a saddle and its ends in our DFT code, with the learned potential PET-MAD choosing the steps, 2 runs (91 atoms): 329 to 519 s each on 16 vCPUs (AMD EPYC).", "rev-vdW-DF2 relaxation of a slab in our DFT code (87 atoms): 33 s on 16 vCPUs (AMD EPYC).", "rev-vdW-DF2 single point on a slab in our DFT code, with a search for lower electronic states, 3 runs (87 to 91 atoms): 16 to 177 s each on 16 vCPUs (AMD EPYC).", "r²SCAN+rVV10 single point on a slab in our DFT code, with a search for lower electronic states, 2 runs (87 to 91 atoms): 101 to 126 s each on 16 vCPUs (AMD EPYC).", "optB88-vdW single point on a slab in our DFT code, with a search for lower electronic states, 2 runs (87 to 91 atoms): 32 to 36 s each on 16 vCPUs (AMD EPYC).", "RPBE single point on a slab in our DFT code, with a search for lower electronic states, 2 runs (87 to 91 atoms): 31 to 38 s each on 16 vCPUs (AMD EPYC).", "searches for saddles and their ends with a learned potential, and not DFT (91 atoms): 16 s on one shared H100.", "rev-vdW-DF2 force constants of an adsorbate by finite differences in our DFT code (91 atoms): 216 s on 16 vCPUs (AMD EPYC)."]}